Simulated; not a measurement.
{"formula": "CuInS2", "space_group": "Pna2_1", "property": "lattice thermal conductivity", "of": {"temperature_K": 300}, "method": {"name": "the phonons' Boltzmann equation with three-phonon, four-phonon and isotope scattering, and wave-like tunnelling between branches, on forces from r²SCAN", "program": "The DFT code, phono3py 4.13 and FourPhonon 1.3, with our own scripts for the force constants", "known_error": "In our test of r²SCAN near 300 K on 44 crystals that are bonded in three dimensions, it lay typically 13% above single crystals' measured values and 50% above polycrystals', and one in ten was off by a factor of 2."}, "notes": ["The crystal is taken as perfectly ordered, and any mixing of its elements on one kind of site, as in a solid solution, would usually lower the conductivity, and greatly if their masses differ widely.", "The conductivity is a mean over directions, for the perfect lattice as it is at 0 K, whether or not that survives to this temperature.", "The force constants were fitted to the forces in 86 randomly displaced supercells, with Born charges found by perturbation theory with r²SCAN.", "The strongest bonds set the cubic forces' share, which says little of a loosely held atom.", "The carriers' medians are weighted by the heat that each mode carries, and that of the free path needn't be the product of the other two. These medians follow whichever modes still carry the heat, so more scattering can raise them.", "Branches are counted from the lowest at each wavevector.", "The phonons' mesh has 441 wavevectors, and a listed mode's share of the heat is that of all its equivalent wavevectors together. The modes nearest Γ also stand for the longer waves that the mesh misses, so their shares, and those of the lowest frequencies, depend on the mesh. The four-phonon rates are sampled at random, so the lifetime and share of a mode that is scattered mostly that way can be far off.", "Tunnelling between branches is in the conductivity, and is left out of the shares of the heat and of the medians.", "An element's sites are numbered in the order in which the structure lists them.", "Wavevectors q are in the reciprocal axes of the conventional cell.", "The remaining notes are on the crystal's structure and ground state.", "r²SCAN puts Cu's and Ag's filled d levels too high, so such a compound's gap is typically 0.6 to 1.1 eV too narrow, and can close."], "values": {"conductivity_W_per_m_K": 8.1, "conductivity_by_axis_W_per_m_K": {"a": 7.6, "b": 7.7, "c": 9.1}, "isotopically_pure_conductivity_W_per_m_K": 8.2, "conductivity_in_100_nm_grains_W_per_m_K": 3.4, "conductivity_by_axis_within_one_100_nm_grain_W_per_m_K": {"a": 3.3, "b": 3.1, "c": 3.8}, "frequency_below_which_heat_is_carried_in_100_nm_grains_cm-1": {"50%": 49, "90%": 97}, "percent_of_heat_by_the_lowest_three_branches_in_100_nm_grains": 62, "lattice_thermal_diffusivity_mm2_per_s": 4.5, "isochoric_heat_capacity_MJ_per_m3_K": 1.79, "heat_carriers": {"median_free_path_nm": 200, "median_speed_km_per_s": 2.1, "median_lifetime_ps": 70, "percent_of_heat_capacity_that_carries_half_the_heat": 0.49}, "frequency_below_which_heat_is_carried_cm-1": {"50%": 34, "90%": 82}, "percent_of_heat_by_frequency_cm-1": {"0 to 30": 34, "30 to 40": 25, "40 to 50": 16, "50 to 60": 8, "60 to 70": 4, "70 to 80": 2, "80 to 90": 4, "90 to 100": 3, "over 100": 4}, "percent_of_heat_by_branch": {"1": 30, "2": 30, "3": 22, "4": 2, "5": 1, "6": 2, "7 to 48": 13}, "modes_that_carry_the_most_heat": [{"branch": 3, "at": "q = (0, 0, 1/9)", "equivalent_wavevectors": 2, "frequency_cm-1": 32, "speed_km_per_s": 5.3, "lifetime_ps": 130, "percent_of_heat": 4.1}, {"branch": 3, "at": "q = (0, 1/7, 0)", "equivalent_wavevectors": 2, "frequency_cm-1": 29, "speed_km_per_s": 4.5, "lifetime_ps": 150, "percent_of_heat": 3.8}, {"branch": 3, "at": "q = (1/7, 0, 0)", "equivalent_wavevectors": 2, "frequency_cm-1": 33, "speed_km_per_s": 4.5, "lifetime_ps": 110, "percent_of_heat": 3.3}, {"branch": 3, "at": "q = (0, 1/7, 1/9)", "equivalent_wavevectors": 4, "frequency_cm-1": 40, "speed_km_per_s": 4.5, "lifetime_ps": 71, "percent_of_heat": 3.0}, {"branch": 2, "at": "q = (1/7, 1/7, 1/9)", "equivalent_wavevectors": 8, "frequency_cm-1": 27, "speed_km_per_s": 2.5, "lifetime_ps": 120, "percent_of_heat": 3.0}, {"branch": 1, "at": "q = (1/7, 1/7, 1/9)", "equivalent_wavevectors": 8, "frequency_cm-1": 24, "speed_km_per_s": 2.1, "lifetime_ps": 140, "percent_of_heat": 2.5}, {"branch": 2, "at": "q = (1/7, 0, 1/9)", "equivalent_wavevectors": 4, "frequency_cm-1": 24, "speed_km_per_s": 2.7, "lifetime_ps": 150, "percent_of_heat": 2.4}, {"branch": 3, "at": "q = (1/7, 0, 1/9)", "equivalent_wavevectors": 4, "frequency_cm-1": 42, "speed_km_per_s": 4.4, "lifetime_ps": 54, "percent_of_heat": 2.4}], "heat_capacity_weighted_anharmonic_linewidth_percent_of_frequency": 1.8, "cubic_forces_at_classical_thermal_displacements_percent_of_harmonic": 22, "four_phonon_percent_of_heat_carrying_phonons_scattering": 21, "tunnelling_percent_of_conductivity": 2}, "measured": ["Measured on CuInS2 (chalcopyrite, I-42d): thermal conductivity 0.037 W/(cm K).", "Measured on CuInS2 (chalcopyrite, I-42d): thermal conductivity 0.037 W/(cm K), or 3.7 W/(m K)."], "structure": {"cell": {"a": 6.769, "b": 7.797, "c": 6.432}, "sites": [["Cu", "4a", 0.0839, 0.1255, 0], ["In", "4a", 0.0869, 0.624, 0.002], ["S", "4a", 0.0714, 0.1117, 0.6425], ["S", "4a", 0.0925, 0.6389, 0.6143]], "relaxed_in": "r²SCAN", "starting_structure": "a calculated one from the Open Quantum Materials Database"}, "ground_state": {"method": "r²SCAN", "program": "dft", "energy_above_hull_meV_per_atom": 0, "magnetic_order": "none"}, "notes_on_the_results": {"notes": ["The conductivity would be 29% higher without four-phonon scattering, and unchanged in the relaxation-time approximation.", "Our own correction for the longest sound waves, which phono3py's mesh samples poorly, gives 17% of the conductivity.", "The grains' walls are taken to scatter every phonon. The conductivity in grains includes 0.16 W/(m K) of tunnelling, which was calculated again with the walls' scattering added to the modes' widths. The values by axis within one grain include tunnelling.", "By the fitted force constants, the lowest optical mode at Γ is 52 cm⁻¹, moving the atoms mostly along a, with 57% of its kinetic energy on In, 24% on Cu and 20% on S (12% on S1); and the lowest mode of the waves that double the cell, at q = (0, 0, 1/2), is 43 cm⁻¹, moving the atoms mostly along a, with 52% of its kinetic energy on In, 26% on Cu and 22% on S (11% on S1 and 11% on S2). A mode can be low because its atoms are heavy, so these shares needn't show which atom is held most loosely.", "A separate calculation of its harmonic spectrum, by frozen waves, found no imaginary mode at its own wavevectors."]}, "run_times": {"this_property": ["Drawing of randomly displaced supercells: 2 s on 4 vCPUs (AMD EPYC).", "r²SCAN single point, 90 runs: from 16 s (48 atoms, 32 k-points) to 2.5 min (80 atoms, 36 k-points) on 16 vCPUs, summing to 77 min.", "r²SCAN DFPT permittivity and Born charges with their ground state (16 atoms, 120 k-points, further k-points of its own for the field's response): 1.9 min on 16 vCPUs (Intel Xeon).", "phono3py and FourPhonon, phonon Boltzmann transport with three-phonon scattering and randomly sampled four-phonon processes, after a fit of force constants to given forces (16 atoms, 441 three-phonon q-points): 3.1 min on 16 vCPUs (AMD EPYC).", "Together these used 22 vCPU-hours."]}}